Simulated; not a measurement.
{"formula": "Mg2Ni5AlB2", "space_group": "P4/mbm", "property": "relaxed structure and formation energy", "method": {"name": "r²SCAN", "program": "dft", "known_error": "On alloys and other crystals with few anions or none in our tests, it missed measured formation enthalpies by 0.05 eV per atom and volumes by 1.5% on average. Its competing phases and elements may have used any of our builds. Put on one zero, their energies agreed within 0.13 meV per atom in nine of ten, but about one magnetic run in fifty ended in another state."}, "notes": ["A learned potential took the relaxation's first steps, and DFT finished it. No distortion of lower symmetry was looked for, except any that an order of spins or orbitals brings, so the crystal may be unstable against one.", "The hull is built from a list of measured and predicted phases of these elements, in the same method. Most of those were relaxed by a learned potential and then loosely by DFT, which in a few left the potential's cell as it was.", "In our tests the cohesive energies of 22 transition metals missed by 0.4 eV per atom on average, and a compound carries its elements' errors in proportion.", "The states at the Fermi level are averaged over about 0.1 eV.", "A label such as Ni1 counts that element's sites, in the structure's order.", "Our list of phases has no other structure of this formula, so none was compared."], "caution": "Some of these results are doubtful; see the notes after them.", "structure": {"cell": {"a": 8.669, "c": 2.905}, "sites": [["Mg", "4g", 0.1772, 0.6772, 0], ["Ni", "2c", 0, 0.5, 0.5], ["Ni", "8j", 0.0688, 0.2236, 0.5], ["Al", "2a", 0, 0, 0], ["B", "4g", 0.3795, 0.8795, 0]], "relaxed_in": "r²SCAN", "before_relaxation": {"source": "a calculated one from the Alexandria database", "space_group": "P4/mbm", "cell": {"a": 8.773, "c": 2.916}, "sites": [["Mg", "4g", 0.1773, 0.6773, 0], ["Ni", "2c", 0, 0.5, 0.5], ["Ni", "8j", 0.0686, 0.2235, 0.5], ["Al", "2a", 0, 0, 0], ["B", "4g", 0.3791, 0.8791, 0]]}}, "values": {"formation_energy_eV_per_atom": -0.398, "energy_above_hull_meV_per_atom": 9, "cohesive_energy_eV_per_atom": 4.66, "band_gap_eV": 0.0, "states_at_fermi_level_per_eV_per_atom": 0.52, "unenhanced_sommerfeld_coefficient_mJ_per_K2_per_mol_of_atoms": 1.22, "density_g_per_cm3": 5.94, "volume_Å3_per_atom": 10.92, "magnetic_order": "ferromagnetic", "kind_of_order_is_decided_in_this_method": false, "net_moment_μB_per_formula_unit": 0.36, "dimensions_of_bonding": 3, "is_polar": false, "nearest_neighbours_Å": {"Ni–B": 2.03, "Mg–B": 2.48, "Ni–Al": 2.49}, "neighbours": {"Mg": "3 B (1 at 2.48 and 2 at 2.63 Å), 10 Ni (2 at 2.61, 4 at 2.67 and 4 at 2.72 Å) and 2 Mg at 2.91 Å", "Ni1": "4 B at 2.07 Å, 4 Ni at 2.47 Å and 4 Mg at 2.61 Å", "Ni2": "2 B at 2.03 Å (91° apart), 2 Ni at 2.47 and 2.55 Å, 2 Al at 2.49 Å and 4 Mg (2 at 2.67 and 2 at 2.72 Å)", "Al": "8 Ni at 2.49 Å and 2 Al at 2.91 Å", "B": "6 Ni (4 at 2.03 and 2 at 2.07 Å) and 3 Mg (1 at 2.48 and 2 at 2.63 Å)"}, "shortest_distances_of_other_pairs_Å": {"Mg–Al": 3.19}, "lowest_mixture_of_other_formulas": [{"formula": "MgNi3B2", "space_group": "P6_422", "share_of_atoms": 0.6, "formation_energy_eV_per_atom": -0.393, "structure_is_from": "the Materials Project"}, {"formula": "Mg2Ni3Al", "space_group": "P6_3/mmc", "share_of_atoms": 0.3, "formation_energy_eV_per_atom": -0.345, "structure_is_from": "OQMD"}, {"formula": "NiAl", "space_group": "Pm-3m", "share_of_atoms": 0.1, "formation_energy_eV_per_atom": -0.676, "structure_is_from": "the Materials Project"}], "energy_above_that_mixture_meV_per_atom": 9}, "notes_on_the_results": {"notes": ["The formation energy is relative to hcp Mg, ferromagnetic fcc Ni, fcc Al and α-rhombohedral B.", "The magnetic order is undecided, since the lowest states are too close to rank with confidence. DFT often gives a metal weak moments that the real one lacks, so this one's may not be real."]}, "run_times": {"relaxation_and_ground_state": ["The learned potential PET-OMat, first guess at the structure, which DFT may not use (20 atoms): 13 s on 4 vCPUs (Intel Xeon).", "r²SCAN single point, 5 runs (20 atoms): from 13 s (144 k-points, light settings) to 36 s (384 k-points) on 4 vCPUs (AMD EPYC), summing to 1.7 min.", "r²SCAN single point, 7 runs (spin-polarised): from 10 s (20 atoms, 144 k-points, light settings) to 48 s (40 atoms, 72 k-points, light settings) on 16 vCPUs, summing to 2.5 min.", "r²SCAN relaxation (20 atoms, 162 k-points, spin-polarised, 6 steps): 25 s on 16 vCPUs (AMD EPYC).", "r²SCAN single point with band energies (20 atoms, 384 k-points, bands at 125 k-points, spin-polarised): 32 s on 16 vCPUs (AMD EPYC).", "Together these used 62 vCPU-minutes."]}}